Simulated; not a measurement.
{"formula": "Mg2Ir5AlB2", "space_group": "P4/mbm", "property": "plasma frequency and Fermi velocity", "method": {"name": "r²SCAN", "program": "The DFT code and BoltzTraP2 26.3.1", "known_error": "In our tests on 28 metals, its plasma frequencies missed the measured ones by 13% in the median and were mostly too high, most of all in the magnets Fe and FeSn, at 1.7 and 2.6 times the measured."}, "notes": ["BoltzTraP2 interpolated the bands from 561 irreducible k-points. The sums over the Fermi surface are at 300 K, without spin–orbit coupling. The plasma frequency is Drude's, unscreened. All electrons are taken to have one mean free path λ, which isn't calculated. Correlations that make electrons heavier are left out."], "values": {"plasma_frequency_eV": 4.63, "rms_fermi_velocity_1e5_m_per_s": 6.35, "resistivity_times_mean_free_path_1e-16_ohm_m2": 15.8, "lowest_plasma_frequency_eV": 3.67, "highest_plasma_frequency_eV": 6.11, "resistivity_times_mean_free_path_along_best_axis_1e-16_ohm_m2": 9.49, "resistivity_times_mean_free_path_along_worst_axis_1e-16_ohm_m2": 23.7}, "structure": {"cell": {"a": 9.387, "c": 2.919}, "sites": [["Mg", "4g", 0.1766, 0.6766, 0], ["Ir", "2c", 0, 0.5, 0.5], ["Ir", "8j", 0.0712, 0.2141, 0.5], ["Al", "2a", 0, 0, 0], ["B", "4g", 0.3741, 0.8741, 0]], "relaxed_in": "r²SCAN", "starting_structure": "a calculated one from the Materials Project"}, "ground_state": {"method": "r²SCAN", "program": "dft", "energy_above_hull_meV_per_atom": 0, "magnetic_order": "none"}, "notes_on_the_results": {"notes": ["The plasma frequency is 3.67 eV in the ab plane and 6.11 along c, with a root mean square of 4.63. On their own k-mesh, these sums have 0.26 states per eV and atom at the Fermi level.", "The resistivity times λ is 23.7 × 10⁻¹⁶ Ω m² in the ab plane and 9.49 along c, with a harmonic mean of 15.8."]}, "run_times": {"this_property": ["r²SCAN single point with band energies, 7 runs (20 atoms, 162 k-points): from 9 s (bands at 45 k-points) to 41 s (bands at 561 k-points) on 16 vCPUs (AMD EPYC), summing to 2.7 min.", "BoltzTraP2, band interpolation and Boltzmann transport, 4 runs (20 atoms): from 3 s (11 bands, 45 irreducible k-points) to 10 s (12 bands, 561 irreducible k-points) on 4 vCPUs (AMD EPYC), summing to 22 s.", "Together these used 45 vCPU-minutes."]}}